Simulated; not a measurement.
{"material": "amorphous Fe₆₇B₁₇P₁₆", "nominal_atomic_percent": {"B": 17.0, "Fe": 67.0, "P": 16.0}, "how_its_cells_were_made": "The learned potential PET-OMat-S 1.0 cooled 4 melts of about 100 atoms (starting temperature 2200 to 2400 K) at 62 to 65 K/ps, with its pressure corrected to DFT's, to 45% of their starting temperature, and then to 300 K in a few ps. VASP, in r²SCAN at one k-point, with collinear spin from a ferromagnetic start, then relaxed each glass's atoms and volume at 0 K. So fast a quench leaves more disorder than a real glass has, and the composition may really crystallise or unmix.", "cell": "Number 4 of 4. One cell's values scatter about the glass's.", "atoms_in_the_cell": {"B": 18, "Fe": 69, "P": 16}, "structure": {"method": "A learned potential's quench, relaxed in r²SCAN by VASP.", "cubic_cell_side_angstrom": 10.303, "positions_angstrom": {"B": [[8.18, 0.01, 9.38], [9.39, 2.83, 3.7], [9.7, 9.99, 3.02], [1.68, 7.22, 0.69], [7.62, 7.27, 9.04], [0.38, 7.32, 4.49], [3.52, 9.03, 3.59], [8.81, 5.06, 6.52], [1.56, 0.95, 4.57], [10.05, 3.1, 9.86], [1.05, 10.18, 5.91], [4.66, 8.4, 4.83], [9.36, 8.14, 7.25], [8.93, 6.54, 10.07], [9.42, 7.58, 1.08], [9.38, 4.8, 9.93], [0.53, 9.93, 9.35], [2.82, 1.6, 8.47]], "Fe": [[9.16, 8.54, 9.51], [6.86, 8.06, 4.98], [7.78, 10.22, 3.97], [1.11, 5.09, 0.22], [9.92, 1.08, 4.63], [1.01, 1.12, 2.38], [4.8, 4.32, 8.78], [4.53, 1.25, 9.69], [5.09, 4.79, 3.18], [5.43, 3.12, 1.04], [4.72, 2.08, 7.47], [9.38, 4.99, 4.07], [4.86, 10.09, 1.35], [8.98, 3.09, 5.75], [3.16, 9.65, 5.56], [0.77, 7.04, 2.46], [6.45, 9.13, 9.78], [5.95, 10.25, 6.02], [3.85, 8.94, 9.27], [2.62, 7.26, 4.41], [7.17, 6.3, 3.31], [7.32, 6.59, 7.11], [8.28, 9.56, 1.32], [7.27, 5.14, 9.55], [2.71, 3.58, 2.3], [4.88, 7.58, 2.85], [6.98, 1.11, 0.26], [10.19, 3.25, 1.74], [9.11, 5.56, 1.58], [7.08, 4.95, 5.24], [9.53, 6.36, 8.11], [7.43, 3.43, 3.28], [8.49, 2.0, 8.49], [5.56, 6.89, 8.93], [9.05, 7.94, 3.15], [7.43, 9.05, 7.56], [10.02, 4.08, 8.05], [2.54, 3.74, 8.11], [1.28, 8.07, 9.18], [8.16, 3.22, 0.46], [1.02, 8.03, 6.37], [7.07, 3.84, 7.36], [9.65, 10.15, 7.63], [7.17, 7.24, 0.91], [4.59, 3.84, 5.78], [0.83, 5.42, 5.96], [3.2, 5.9, 6.82], [9.45, 9.16, 5.3], [3.1, 6.49, 9.7], [2.45, 1.64, 6.32], [2.78, 8.68, 1.64], [5.09, 5.64, 0.83], [8.81, 1.42, 2.31], [1.95, 10.08, 7.8], [9.78, 1.02, 0.09], [5.0, 6.35, 5.01], [5.37, 10.08, 3.73], [6.54, 2.39, 5.4], [2.3, 0.29, 10.19], [0.73, 1.81, 8.39], [4.9, 2.44, 3.29], [9.02, 6.88, 5.58], [0.44, 9.19, 1.19], [2.95, 6.08, 2.12], [1.76, 2.62, 0.1], [3.15, 0.76, 3.44], [1.11, 3.12, 4.21], [1.24, 9.25, 3.81], [5.06, 8.07, 6.85]], "P": [[8.12, 0.81, 6.14], [1.4, 5.83, 8.22], [6.36, 2.74, 9.19], [5.44, 5.51, 7.06], [6.62, 1.31, 2.45], [5.34, 10.09, 8.13], [2.98, 8.12, 7.42], [0.91, 4.93, 2.68], [2.98, 4.94, 4.49], [0.87, 3.12, 6.42], [4.41, 1.43, 5.26], [6.96, 4.85, 1.58], [6.84, 8.57, 2.75], [4.78, 7.81, 0.59], [3.34, 4.37, 0.19], [3.42, 1.62, 1.46]]}}, "density": {"method": "The volume that VASP's r²SCAN gave after the learned potential's quench.", "known_error": "Against 31 measured amorphous metals it was 3% high on average, and its root-mean-square error in a change was 9%.", "g_per_cm3": 6.9}}